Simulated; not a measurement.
{"formula": "MgCoSb", "space_group": "P4/nmm", "property": "orbital make-up of the electronic states", "method": {"name": "r²SCAN, with Löwdin's projections of the states", "program": "our DFT code", "known_error": "In our tests on 61 crystals, our DFT code and VASP agreed within 0.05 eV on a centre and 1 point on a share nine times in ten, but another choice of orbitals often changes a share by 10 to 60% of itself, and typically moves a centre by 0.1 eV, or by 0.3 for an early metal's d and 0.7 for a metal's p."}, "notes": ["Our DFT code projects the states on free atoms' orbitals, made orthogonal by Löwdin's method, and our own script averages over energy, so counts and shares are approximate.", "A shell's centre is the mean energy of the middle 80% of its filled states, over all its element's atoms, and its marks are the means around their 10% and 90% points. Its count includes its share of the bonds, so a formally empty shell has one too.", "Energies are from the Fermi level, and states are counted down to −12 eV, or −17 for Sb 5s and Sb 5p. A shell may have gaps between its marks, so its centre is a mean and needn't be a level. Weight in a distant band can pull a mark far out, and the centre too.", "Densities of states are of both spins, and are converged to about 5%, except beside narrow peaks and in dips. Those at the Fermi level are averaged over about 0.1 eV, so beside a steep edge they take in its tail.", "The rest of the states lies in shells that aren't named, such as most elements' outer s, or in no orbital, as between the atoms. Most metals' empty p shells aren't projected on, so their neighbours' counts and shares take in part of that weight.", "These states are calculated without spin–orbit coupling, which would split Sb 5p.", "The remaining notes are on the crystal's structure and ground state.", "r²SCAN puts the magnetic metals Cr, Fe and Co too low in energy beside many of their compounds, so one that has been made can seem unstable, most of all where that element is among its competing phases.", "r²SCAN can give a metal moments that are too large, or that the real one lacks, and can choose the wrong order."], "structure": {"origin_choice": 2, "cell": {"a": 4.219, "c": 6.126}, "sites": [["Mg", "2c", 0.25, 0.25, 0.2795], ["Co", "2a", 0.75, 0.25, 0], ["Sb", "2c", 0.25, 0.25, 0.7568]], "relaxed_in": "r²SCAN", "starting_structure": "a calculated one from the Alexandria database"}, "values": {"filled_shells": {"Co 3d": {"electrons_per_atom": 8.1, "centre_eV": -1.62, "lower_mark_eV": -3.4, "upper_mark_eV": -0.5}, "Sb 5s": {"electrons_per_atom": 1.7, "centre_eV": -10.09, "lower_mark_eV": -11.2, "upper_mark_eV": -6.1}, "Sb 5p": {"electrons_per_atom": 4.2, "centre_eV": -3.66, "lower_mark_eV": -5.7, "upper_mark_eV": -1.1}}, "states_at_the_fermi_level_per_eV_per_atom": 0.44, "mean_states_per_eV_per_atom_in_ranges_from_the_fermi_level": {"−1.5 to 0 eV": 1.08, "−0.3 to 0 eV": 0.6, "0 to 0.3 eV": 0.4, "0 to 1.5 eV": 0.38}, "shares_at_the_fermi_level_percent": {"Co 3d": 57, "Sb 5p": 27, "Sb 5s": 1, "the rest": 14}, "states_at_the_fermi_level_per_eV_per_atom_of_its_element": {"Co 3d": 0.75, "Sb 5s": 0.02, "Sb 5p": 0.36}}, "ground_state": {"method": "r²SCAN", "program": "our DFT code", "energy_above_hull_meV_per_atom": 97, "magnetic_order": "antiferromagnetic"}, "notes_on_the_results": {"notes": ["Within 1.5 eV of the Fermi level the density of states, per eV and atom and averaged over about 0.1 eV, is highest (1.68) at −0.90 eV. It stays above half of that from −1.28 to −0.28 eV. Within 1.5 eV of the Fermi level it is lowest (0.16) at +0.85 eV."]}, "run_times": {"this_property": ["Our DFT code, r²SCAN single point with density of states (12 atoms, 243 k-points, 1,536-point k-mesh for the density of states, spin-polarised): 33 s on 16 vCPUs (AMD EPYC)."]}}